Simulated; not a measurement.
{"formula": "TiAl3", "space_group": "I4/mmm", "property": "relaxed structure and ground state", "method": {"name": "B3LYP", "program": "dft", "in_general": "The crystal is relaxed with density functional theory in a plane-wave PAW code, using B3LYP, a hybrid functional that was fitted to molecules, with a fifth of exact exchange, with spin. DFT starts from a learned potential's guess (PET-MAD or PET-OMat) where that lies near the starting structure, and from the starting structure too where the guess goes far. A few collinear magnetic orders are tried wherever a moment survives, and the relaxation keeps the starting symmetry unless such an order lowers it. All this is at 0 K, for perfectly ordered crystals, without zero-point energy, spin–orbit coupling, a Hubbard U or long-range dispersion forces. Here r²SCAN relaxes each crystal first and searches its magnetic orders. B3LYP then relaxes it again on a coarser k-mesh, and its energy is corrected to the usual mesh by the change that r²SCAN shows between the two. In HSE06, where we tested it, that leaves an error of about 2 meV per atom in an insulator, and up to 20 in a metal. Where both functionals give a crystal no moments and a gap of over 0.15 eV, and r²SCAN shows that the coarser mesh displaces its structure, that is corrected in the same way."}, "notes": ["B3LYP began from r²SCAN's result, and ran on a coarser k-mesh. Its energy is corrected to the usual mesh by the change that r²SCAN shows between the two, which in a metal leaves it uncertain by 5 to 20 meV per atom."], "values": {"volume_Å3_per_atom": 15.96, "density_g_per_cm3": 3.35, "band_gap_eV": 0.0, "magnetic_order": "none"}, "structure": {"cell": {"a": 3.834, "c": 8.686}, "sites": [["Ti", "2a", 0, 0, 0], ["Al", "2b", 0, 0, 0.5], ["Al", "4d", 0, 0.5, 0.25]], "relaxed_in": "B3LYP", "starting_structure": "a calculated one from the Materials Project", "before_relaxation": {"space_group": "I4/mmm", "cell": {"a": 3.822, "c": 8.561}, "sites": [["Ti", "2a", 0, 0, 0], ["Al", "2b", 0, 0, 0.5], ["Al", "4d", 0, 0.5, 0.25]]}}, "notes_on_the_results": {"notes": ["Relaxed TiAl₃: space group I4/mmm, 4 atoms in the primitive cell, 15.96 Å³ per atom, 3.35 g/cm³", "Neighbours: Ti has 12 Al (4 at 2.71 and 8 at 2.90 Å) [cuboctahedron]. Al1 has 4 Ti at 2.71 Å and 8 Al at 2.90 Å [cuboctahedron]. Al2 has 8 Al (4 at 2.71 and 4 at 2.90 Å) and 4 Ti at 2.90 Å [cuboctahedron]. The shortest Ti–Ti distance is 3.83 Å.", "Formation energy: −0.446 eV per atom, from hcp Ti (space group P6_3/mmc) and fcc Al (space group Fm-3m).", "Magnetism: no moments. No lower state with moments came from a search in r²SCAN, or from a start with high spins in B3LYP.", "r²SCAN had relaxed the crystal to 15.65 Å³ per atom.", "Band gap (B3LYP): none, so it is a metal."]}, "run_times": {"this_calculation": ["r²SCAN single point, 9 runs: from 3 s (4 atoms, 147 k-points, spin-polarised) to 10 s (8 atoms, 256 k-points, spin-polarised, light settings) on 4 vCPUs, summing to 49 s.", "r²SCAN relaxation, 2 runs (4 atoms): 6 s (600 k-points, 4 steps) and 12 s (3,456 k-points, 5 steps) on 4 vCPUs.", "B3LYP single point, 3 runs (4 atoms, 432 k-points): from 23 s to 3.2 min (spin-polarised) on 16 vCPUs (AMD EPYC), summing to 4.5 min.", "B3LYP relaxation (4 atoms, 432 k-points, 5 steps): 1.9 min on 16 vCPUs (AMD EPYC).", "Together these used 1.8 vCPU-hours."]}}